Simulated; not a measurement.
{"formula": "SnGeO4", "space_group": "Cmmm", "property": "point defect", "of": {"defect": "Sb on Ge's site"}, "method": {"name": "r²SCAN supercell at one k-point, searched from several starting structures in PBEsol, relaxed in VASP, given its energies by single points in our DFT code, corrected for its size, and set against HSE06's band edges", "program": "VASP 6.6.1 for the supercells' structures, with our DFT code for their energies, our DFT code for the band edges and the permittivity, and pydefect 0.10.1 for the correction", "known_error": "Twenty donors' levels were 0.15 eV from measured ones on average, but the seven deeper than 0.1 eV were 0.4 off and the worst 1.4; formation energies were 0.5 eV off for Schottky and Frenkel pairs, nearly all in halides, and a like calculation of neutral oxygen vacancies was 0.8 eV off. All those tests but the oxygen vacancies' had VASP's energies for the supercells, and not our DFT code's. The cells weren't relaxed again in our DFT code, which would usually change the energies only slightly."}, "notes": ["Charges from +1 to −1 were calculated, in a supercell of 78 atoms whose images lie 9.7 Å apart. There, at one mean-value k-point, away from Γ, VASP relaxed nine defect structures with PBEsol, and then, with r²SCAN, the best at each charge that the defect held. A relaxation stops, often at its first step in the second functional, once it is predicted to gain under 4 meV more in the first or 8 meV in the second, and that gain is counted. One that runs out of steps may have up to 50 meV left. The size correction (after Kumagai and Oba) uses a static permittivity of 11.7 to 13.8 by axis.", "The remaining notes are on the crystal's structure and ground state.", "The gap of an oxide of Zn, Cd, In or tetravalent Sn in r²SCAN is often half the real one."], "caution": "Some of these results are doubtful; see the notes after them.", "values": {"host_band_gap_eV": 2.97, "stable_charges": [1, 0], "further_charges_may_be_stable": true, "transition_levels": [{"charges": "+1/0", "above_valence_band_eV": 2.95, "below_conduction_band_eV": 0.02, "kind": "shallow donor"}], "formation_energy_with_fermi_level_at_valence_band_top_eV": {"+1": -2.72, "0": 0.23}, "formation_energy_with_fermi_level_in_mid_gap_eV": -1.24, "growth_for_these_energies": {"favours_the_defect": "most", "chemical_potentials_from_elements_at_0_K_eV": {"Sb": -2.3, "Ge": -3.25}, "in_equilibrium_with": ["the phases into which the crystal would decompose, in its place", "solid SnO₂ from the Materials Project", "solid SbO₂ from the Materials Project"]}}, "structure": {"cell": {"a": 6.428, "b": 6.545, "c": 3.043}, "sites": [["Sn", "2a", 0, 0, 0], ["Ge", "2c", 0.5, 0, 0.5], ["O", "4h", 0.2084, 0, 0.5], ["O", "4i", 0, 0.3166, 0]], "relaxed_in": "r²SCAN", "starting_structure": "a calculated one from the Open Quantum Materials Database"}, "ground_state": {"method": "r²SCAN", "program": "our DFT code", "energy_above_hull_meV_per_atom": 51, "magnetic_order": "none"}, "notes_on_the_results": {"notes": ["Aligned by the mean electrostatic potential, HSE06's valence-band top lies 0.91 eV below r²SCAN's, and its conduction-band bottom 0.23 eV above r²SCAN's, whose gap is 1.82 eV with the supercell's settings. These values leave out spin–orbit coupling, which hardly changes the ground state's gap. Unless it is said below, a deep level stays put while those edges move, so its depth changes by that edge's shift.", "The formation energies and levels are from single points in our DFT code with r²SCAN, at the same k-point, on the structures that VASP relaxed: the perfect cell's and the defect's at charges of +1 and −1. The elements' energies are our DFT code's too, as the chemical potentials are. The structures, the spins, the orbitals that decide which states count and the band masses are VASP's. So are r²SCAN's own gap and band edges above.", "The level (+1/0) is shallow: no deeper state of its electron was found by a search that began in PBEsol, and a hydrogen-like model with a calculated band mass of 0.23 free-electron masses binds it by roughly 0.02 eV.", "At a charge of +1, it has 6 O at 1.95 to 2.00 Å, where Ge had 6 O at 1.87 to 1.94 Å.", "These energies put the crystal 51 meV per atom above its competing phases of other formulas, so it is taken as level with them, which narrows the chemical potentials' range or fixes them.", "At a charge of −1 the extra electrons spread widely from each of the search's usual starting structures that settled in PBEsol, whose conduction band lies too low. So four distorted starting structures were relaxed again at a k-point where that band lies 1.05 eV higher. The lowest structure that kept those electrons localised was relaxed in r²SCAN at the usual k-point, but gave no such state there. A DX centre isn't ruled out.", "With the Fermi level at the valence-band top, the formation energy is 5.27 eV at a charge of −1. By these runs that charge is never stable, and in a larger cell the defect may not keep it.", "O₂ is taken as no richer than at 1000 K and 1 bar, and all else is at 0 K. With the Fermi level less than 2.72 eV above the valence-band top its energy is below zero, so it would form until it had pushed the Fermi level back. No growth is in equilibrium with so unstable a crystal. Its own atoms' chemical potentials are on average 0.05 eV higher than those that are used, and one element's may be several times that, which would shift the formation energies, but not the levels.", "Only the nearest neighbours are listed, so longer bonds may be left out. HSE06 often makes so wide a gap too narrow, by a few tenths of an eV or, in the widest, by over 2 eV, so levels may lie further from one edge or both than is given, and one just inside the true gap may be missed. The edges' error also passes into the formation energies of charged states, and of those with a shallow or localised carrier."]}, "run_times": {"this_property": ["Our DFT code, r²SCAN single point, 4 runs: from 4 s (6 atoms, 128 k-points) to 43 s (78 atoms, 1 k-point, charged cell) on 4 vCPUs (Intel Xeon), summing to 1.7 min.", "Our DFT code, HSE06 single point (6 atoms, 128 k-points): 8 s on 16 vCPUs (Intel Xeon).", "Our DFT code, r²SCAN single point with band energies (6 atoms, 432 k-points, bands at 4 k-points): 6 s on 4 vCPUs (Intel Xeon 6975P-C).", "Our DFT code, r²SCAN DFPT Γ-point phonons, permittivity and Born charges with their ground state (6 atoms, 216 k-points, further k-points of its own for the field's response): 48 s on 4 vCPUs (Intel Xeon 6975P-C).", "pydefect, finite-size charge corrections, 12 runs: 1 to 3 s each on 4 vCPUs (AMD EPYC), summing to 23 s.", "Its runs, timed or not, include those on the perfect crystal, and any on an element, but not those behind its hull of competing phases."]}}